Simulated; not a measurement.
{"formula": "YPd3Au2", "space_group": "Cmmm", "property": "plasma frequency and Fermi velocity", "method": {"name": "r²SCAN", "program": "The DFT code and BoltzTraP2 26.3.1", "known_error": "In our tests on 28 metals, its plasma frequencies missed the measured ones by 13% in the median and were mostly too high, most of all in the magnets Fe and FeSn, at 1.7 and 2.6 times the measured."}, "notes": ["BoltzTraP2 interpolated the bands from 820 irreducible k-points. The sums over the Fermi surface are at 300 K, without spin–orbit coupling. The plasma frequency is Drude's, unscreened. All electrons are taken to have one mean free path λ, which isn't calculated. Correlations that make electrons heavier are left out."], "values": {"plasma_frequency_eV": 4.75, "rms_fermi_velocity_1e5_m_per_s": 7.22, "resistivity_times_mean_free_path_1e-16_ohm_m2": 16.5, "lowest_plasma_frequency_eV": 3.59, "highest_plasma_frequency_eV": 5.53, "resistivity_times_mean_free_path_along_best_axis_1e-16_ohm_m2": 12.0, "resistivity_times_mean_free_path_along_worst_axis_1e-16_ohm_m2": 27.9}, "structure": {"cell": {"a": 4.144, "b": 12.612, "c": 3.98}, "sites": [["Y", "2a", 0, 0, 0], ["Pd", "2c", 0.5, 0, 0.5], ["Pd", "4j", 0, 0.1704, 0.5], ["Au", "4i", 0, 0.3334, 0]], "relaxed_in": "r²SCAN", "starting_structure": "a calculated one from the Alexandria database"}, "ground_state": {"method": "r²SCAN", "program": "dft", "energy_above_hull_meV_per_atom": 0, "magnetic_order": "none"}, "notes_on_the_results": {"notes": ["The plasma frequency is 5.53 eV along c, 4.92 along a and 3.59 along b, with a root mean square of 4.75. On their own k-mesh, these sums have 0.29 states per eV and atom at the Fermi level.", "The resistivity times λ is 12.0 × 10⁻¹⁶ Ω m² along c, 16.1 along a and 27.9 along b, with a harmonic mean of 16.5."]}, "run_times": {"this_property": ["r²SCAN single point with band energies (6 atoms, 400 k-points, bands at 132 k-points): 20 s on 4 vCPUs (AMD EPYC).", "r²SCAN single point with band energies, 4 runs (6 atoms, 400 k-points): from 8 s (bands at 335 k-points) to 12 s (bands at 820 k-points) on 16 vCPUs (AMD EPYC), summing to 38 s.", "BoltzTraP2, band interpolation and Boltzmann transport, 3 runs (6 atoms, 3 bands): from 11 s (132 irreducible k-points) to 12 s (820 irreducible k-points) on 4 vCPUs (AMD EPYC), summing to 34 s.", "Together these used 14 vCPU-minutes."]}}